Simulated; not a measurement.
{"formula": "Sc7V9O24", "space_group": "P1", "property": "orbital make-up of the electronic states", "method": {"name": "r²SCAN+U (U = 1 eV on V), with Löwdin's projections of the states", "program": "our DFT code", "known_error": "In our tests on eleven compounds of Cr to Ni, VASP's U, which acts on other orbitals than our DFT code's, gave the d states 1 to 9 points more of the valence edge, in one made the lowest empty state another band's, and moved the d states' centre up by up to 0.4 eV and the anion's p down by up to 0.6 in the five where those were compared, while another choice of orbitals often changes a share by 10 to 60% of itself."}, "notes": ["Our DFT code projects the states on free atoms' orbitals, made orthogonal by Löwdin's method, and our own script averages over energy, so counts and shares are approximate.", "A shell's centre is the mean energy of the middle 80% of its filled states, over all its element's atoms, and its marks are the means around their 10% and 90% points. Its count includes its share of the bonds, so a formally empty shell has one too.", "What a shell has below the lowest energy that is counted, as in the 2s bands of N, O and F, is left out, so its count can be short.", "Energies are from the valence-band top, and states are counted down to −12 eV. A shell may have gaps between its marks, so its centre is a mean and needn't be a level. Weight in a distant band can pull a mark far out, and the centre too.", "The U lowers the filled states of the shell that it acts on and raises the empty ones, so these figures depend on its size.", "The shares of the highest filled and the lowest empty state are means over any states that are degenerate with them. Those within 0.3 eV can differ, since a flatter band nearby can outweigh that state.", "The rest of the states lies in shells that aren't named, such as most elements' outer s, or in no orbital, as between the atoms. Most metals' empty p shells aren't projected on, so their neighbours' counts and shares take in part of that weight.", "The d shell of Sc is wide enough to take in part of the neighbours' states, so its weight in the filled states can be too high.", "The remaining notes are on the crystal's structure and ground state.", "In our tests on oxides, the gap in r²SCAN with a U missed measured ones by 0.5 eV on average, and was about as often too wide as too narrow.", "r²SCAN+U can choose the wrong magnetic order, or give one to a crystal that really has none."], "caution": "The crystal's structure or ground state is in some doubt; see the notes after the results.", "values": {"filled_shells": {"Sc 3d": {"electrons_per_atom": 1.2, "centre_eV": -4.83, "lower_mark_eV": -6.2, "upper_mark_eV": -3.1}, "V 3d": {"electrons_per_atom": 3.1, "centre_eV": -2.58, "lower_mark_eV": -5.9, "upper_mark_eV": -0.3}, "O 2p": {"electrons_per_atom": 5.0, "centre_eV": -4.46, "lower_mark_eV": -6.1, "upper_mark_eV": -2.9}}, "shares_within_0.3_eV_of_the_valence_band_top_percent": {"V 3d": 74, "O 2p": 22, "Sc 3d": 1, "the rest": 2}, "shares_within_0.3_eV_of_the_conduction_band_bottom_percent": {"V 3d": 84, "O 2p": 11, "Sc 3d": 3, "the rest": 2}, "shares_of_the_highest_filled_state_percent": {"V 3d": 74, "O 2p": 22, "Sc 3d": 1, "the rest": 2}, "shares_of_the_lowest_empty_state_percent": {"V 3d": 84, "O 2p": 8, "Sc 3d": 5, "the rest": 3}, "other_spins_edge_below_the_valence_band_top_eV": 2.36, "other_spins_edge_above_the_conduction_band_bottom_eV": 0.93, "top_and_bottom_have_opposite_spins": false}, "structure": {"cell": {"a": 8.275, "b": 8.294, "c": 8.337, "alpha": 109.56, "beta": 109.8, "gamma": 108.78}, "sites": [["Sc", "1a", 0, 0, 0], ["Sc", "1a", 0.0405, 0.2144, 0.7518], ["Sc", "1a", 0.2498, 0.4637, 0.2855], ["Sc", "1a", 0.4938, 0.9976, 0.4994], ["Sc", "1a", 0.5287, 0.7836, 0.8189], ["Sc", "1a", 0.7466, 0.9583, 0.2851], ["Sc", "1a", 0.8196, 0.533, 0.7856], ["V", "1a", 0.0342, 0.7137, 0.2557], ["V", "1a", 0.0669, 0.4973, 0.5665], ["V", "1a", 0.2821, 0.7479, 0.0345], ["V", "1a", 0.286, 0.2492, 0.5353], ["V", "1a", 0.3151, 0.0295, 0.7827], ["V", "1a", 0.5314, 0.2784, 0.3124], ["V", "1a", 0.5671, 0.4929, 0.0681], ["V", "1a", 0.7802, 0.2508, 0.0401], ["V", "1a", 0.7881, 0.7426, 0.5316], ["O", "1a", 0.0099, 0.2604, -0.0016], ["O", "1a", 0.0136, 0.4954, 0.3151], ["O", "1a", 0.0157, 0.2185, 0.4906], ["O", "1a", 0.064, 0.9766, 0.7762], ["O", "1a", 0.0581, 0.4851, 0.8125], ["O", "1a", 0.0618, 0.7933, 0.0564], ["O", "1a", 0.2301, 0.9808, 0.5028], ["O", "1a", 0.2586, 0.2031, 0.2612], ["O", "1a", 0.2629, 0.7759, 0.787], ["O", "1a", 0.292, 0.7134, 0.2711], ["O", "1a", 0.3293, 0.5119, 0.5714], ["O", "1a", 0.3299, 0.2937, 0.8127], ["O", "1a", 0.5035, 0.6965, 0.0257], ["O", "1a", 0.5145, 0.0184, 0.2575], ["O", "1a", 0.5168, 0.5177, 0.2905], ["O", "1a", 0.5547, 0.0158, 0.7649], ["O", "1a", 0.5498, 0.287, 0.5774], ["O", "1a", 0.5456, 0.2291, 0.0674], ["O", "1a", 0.7396, 0.7394, 0.7533], ["O", "1a", 0.7491, 0.9756, 0.5454], ["O", "1a", 0.7744, 0.4727, -0.0041], ["O", "1a", 0.7922, 0.0247, 0.082], ["O", "1a", 0.8149, 0.505, 0.5158], ["O", "1a", 0.8297, 0.7479, 0.3082]], "relaxed_in": "r²SCAN+U (U = 1 eV on V)", "starting_structure": "a calculated one from the Materials Project"}, "ground_state": {"method": "r²SCAN+U", "program": "our DFT code", "energy_above_hull_meV_per_atom": 13, "magnetic_order": "ferromagnetic", "kind_of_order_is_decided_in_this_method": false}, "notes_on_the_results": {"notes": ["The remaining notes are on the crystal's structure and ground state.", "The magnetic order is undecided, since the lowest states are too close to rank with confidence.", "The gap depends on the order: in r²SCAN+U and on the same k-points, another state, with opposed spins and no net moment, has a gap that is 0.09 eV wider.", "The electrons with a U may settle in several states, and this is the lowest that a search found in this cell."]}, "run_times": {"this_property": ["Our DFT code, r²SCAN+U single point with density of states (40 atoms, 4×4×4 k-mesh, 8×8×8 k-mesh for the density of states, spin-polarised): 15 min on 16 vCPUs (AMD EPYC)."]}}